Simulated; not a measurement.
{"formula": "YThAl6", "space_group": "P-6m2", "property": "relaxed structure and formation energy", "method": {"name": "r²SCAN", "program": "our DFT code", "known_error": "On alloys and other crystals with few anions or none in our tests, it missed measured formation enthalpies by 0.05 eV per atom and volumes by 1.5% on average. Its competing phases and elements may have used any of our builds. Put on one zero, their energies agreed within 0.13 meV per atom in nine of ten, but about one magnetic run in fifty ended in another state."}, "notes": ["A learned potential took the relaxation's first steps, and DFT finished it. No distortion of lower symmetry was looked for, except any that an order of spins or orbitals brings, so the crystal may be unstable against one.", "The values with spin–orbit coupling rest on a further run, with no atom moved. All the others leave it out. In our tests on ThN and ThTe, the coupling raised the formation energy by 0.01 eV per atom in our DFT code, but by 0.06 and 0.03 in VASP.", "The hull is built from a list of measured and predicted phases of these elements, in the same method. Most of those were relaxed by a learned potential and then loosely by DFT, which in a few left the potential's cell as it was.", "In our tests the cohesive energies of 22 transition metals missed by 0.4 eV per atom on average, and a compound carries its elements' errors in proportion.", "In our tests the cohesive energies of Th to Cm missed by up to 1 eV per atom.", "The states at the Fermi level are averaged over about 0.1 eV.", "A label such as Al1 counts that element's sites, in the structure's order.", "The formation energy is relative to hcp Y (ferromagnetic in r²SCAN, unlike the real metal; the moments lower that metal by about 40 meV per Y atom), fcc Th and fcc Al.", "Our list of phases has no other structure of this formula, so none was compared.", "Thorium has no stable isotope, so this crystal is radioactive."], "values": {"formation_energy_eV_per_atom": -0.452, "energy_above_hull_meV_per_atom": 0, "cohesive_energy_eV_per_atom": 4.4, "band_gap_eV": 0.0, "states_at_fermi_level_per_eV_per_atom": 0.17, "unenhanced_sommerfeld_coefficient_mJ_per_K2_per_mol_of_atoms": 0.41, "density_g_per_cm3": 4.88, "volume_Å3_per_atom": 20.54, "magnetic_order": "none", "formation_energy_with_spin_orbit_eV_per_atom": -0.453, "band_gap_with_spin_orbit_eV": 0.0, "states_at_fermi_level_with_spin_orbit_per_eV_per_atom": 0.17, "dimensions_of_bonding": 3, "is_polar": false, "nearest_neighbours_Å": {"Al–Al": 2.7, "Y–Al": 3.13, "Th–Al": 3.15}, "neighbours": {"Y": "12 Al (6 at 3.13 and 6 at 3.23 Å) [distorted anticuboctahedron]", "Th": "12 Al (6 at 3.15 and 6 at 3.23 Å) [distorted anticuboctahedron]", "Al1": "6 Al (2 at 2.70 and 4 at 2.78 Å), 2 Th at 3.15 Å and 2 Y at 3.23 Å", "Al2": "6 Al (2 at 2.76 and 4 at 2.78 Å), 2 Y at 3.13 Å and 2 Th at 3.23 Å"}, "lowest_mixture_of_other_formulas": [{"formula": "ThAl3", "space_group": "P6_3/mmc", "share_of_atoms": 0.5, "formation_energy_eV_per_atom": -0.429, "structure_is_from": "the Materials Project"}, {"formula": "YAl3", "space_group": "P6_3/mmc", "share_of_atoms": 0.5, "formation_energy_eV_per_atom": -0.468, "structure_is_from": "the Materials Project"}], "energy_above_that_mixture_meV_per_atom": -4}, "structure": {"cell": {"a": 6.43, "c": 4.589}, "sites": [["Y", "1a", 0, 0, 0], ["Th", "1d", "1/3", "2/3", 0.5], ["Al", "3j", 0.5268, 0.4732, 0], ["Al", "3k", 0.8095, 0.1905, 0.5]], "relaxed_in": "r²SCAN", "before_relaxation": {"source": "a calculated one from the Alexandria database", "space_group": "P-6m2", "cell": {"a": 6.407, "c": 4.646}, "sites": [["Y", "1a", 0, 0, 0], ["Th", "1d", "1/3", "2/3", 0.5], ["Al", "3j", 0.5251, 0.4749, 0], ["Al", "3k", 0.811, 0.189, 0.5]]}}, "notes_on_the_results": {"notes": ["The relaxed crystal is itself among the listed phases, one from Alexandria.", "No lower state came from starting with parallel or opposed spins."]}, "run_times": {"relaxation_and_ground_state": ["The learned potential PET-MAD, first guess at the structure, which DFT may not use (8 atoms): 14 s on 4 vCPUs (AMD EPYC).", "Our DFT code, r²SCAN single point, 6 runs: from 10 s (8 atoms, 288 k-points, light settings) to 37 s (16 atoms, 144 k-points, spin-polarised, light settings) on 4 vCPUs (Intel Xeon), summing to 2.0 min.", "Our DFT code, r²SCAN single point, 2 runs (16 atoms, 144 k-points, spin-polarised, light settings): 22 to 23 s each on 16 vCPUs (Intel Xeon).", "Our DFT code, r²SCAN relaxation (8 atoms, 288 k-points, 5 steps): 16 s on 4 vCPUs (Intel Xeon).", "Our DFT code, r²SCAN relaxation (8 atoms, 704 k-points, 4 steps): 9 s on 16 vCPUs (Intel Xeon).", "Our DFT code, r²SCAN single point with band energies (8 atoms, 324 k-points, bands at 120 k-points): 22 s on 4 vCPUs (Intel Xeon).", "Our DFT code, r²SCAN single point with density of states (8 atoms, 175 k-points, 1,400-point k-mesh for the density of states): 18 s on 4 vCPUs (Intel Xeon).", "Our DFT code, r²SCAN+SOC single point with density of states (8 atoms, 175 k-points, 1,400-point k-mesh for the density of states): 6 s on 16 vCPUs (AMD EPYC).", "Together these used 29 vCPU-minutes."]}}